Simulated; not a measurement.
{"formula": "GeTaF7", "space_group": "P2_1", "property": "band gap under pressure", "method": {"name": "r²SCAN+rVV10, from cells of slightly less and more volume with the shape and atoms relaxed, at 0 K", "program": "dft", "known_error": "In our tests of r²SCAN on nine mostly stiff crystals without moments, the gap's dE/d ln V was on average 1.0 eV from the measured one and its dE/dP 7 meV per GPa, though a soft crystal's error per GPa can be many times that."}, "notes": ["Its molecules, chains or layers are only weakly bound to one another, so the modulus, and any slope per GPa, is rough.", "The slopes leave out spin–orbit coupling, which can change them.", "The remaining notes are on the crystal's structure and ground state.", "The gap of a halide in r²SCAN+rVV10 is typically 25 to 35% too narrow, by our tests."], "caution": "Some of these results are doubtful; see the notes after them.", "values": {"gap_slope_with_pressure_meV_per_GPa": -48.5, "gap_slope_with_log_volume_eV": 1.32, "least_direct_gap_slope_with_log_volume_eV": 1.19, "hydrostatic_bulk_modulus_GPa": 27.2}, "structure": {"cell": {"a": 4.871, "b": 7.359, "c": 6.556, "beta": 93.13}, "sites": [["Ge", "2a", 0.0981, 0, 0.1735], ["Ta", "2a", 0.4568, 0.4606, 0.2991], ["F", "2a", 0.1553, 0.4478, 0.4634], ["F", "2a", 0.1969, 0.6088, 0.137], ["F", "2a", 0.2188, 0.2554, 0.1529], ["F", "2a", 0.306, 0.7593, 0.6815], ["F", "2a", 0.3282, 0.1691, 0.6996], ["F", "2a", 0.3783, 0.9759, 0.403], ["F", "2a", 0.3959, 0.9479, -0.0052]], "relaxed_in": "r²SCAN+rVV10", "starting_structure": "a guess, made by putting other elements into another crystal's structure, and relaxing or resizing it with learned potentials"}, "ground_state": {"method": "r²SCAN+rVV10", "program": "dft", "energy_above_hull_meV_per_atom": 0, "band_gap_eV": 4.76, "band_gap_with_spin_orbit_eV": 4.67, "magnetic_order": "none"}, "notes_on_the_results": {"notes": ["With 2% less and more volume (steps of 0.02 in ln V), and the shape and atoms relaxed, the pressure changes by +0.59 and −0.50 GPa, which is a bulk modulus of 27.2 GPa. Each 1% of volume changes a by 0.50%, b by 0.36% and c by 0.13%, and the angles too.", "The r²SCAN+rVV10 gap changes by −27 meV when squeezed and by +25 meV when stretched, so dE/d ln V is 1.32 eV and dE/dP is −48.5 meV per GPa.", "The least direct gap changes by −24 meV when squeezed and by +23 meV when stretched, so its dE/d ln V is 1.19 eV and its dE/dP is −43.9 meV per GPa.", "Its elastic constants didn't settle whether the structure is mechanically stable, and these results are for it with its symmetry kept."]}, "run_times": {"this_property": ["r²SCAN+rVV10 relaxation in a fixed cell, 7 runs (18 atoms, 180 k-points): from 17 s (1 step) to 47 s (7 steps) on 16 vCPUs (AMD EPYC), summing to 4.1 min.", "r²SCAN+rVV10 single point with band energies, 3 runs (18 atoms, bands at 55 k-points): from 8 s (40 k-points) to 11 s (45 k-points) on 16 vCPUs (AMD EPYC), summing to 29 s.", "Together these used 74 vCPU-minutes."]}}